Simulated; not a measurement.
{"formula": "Ni2Mn3O8", "space_group": "C2/m", "property": "magnetic ordering temperature, exchange couplings and magnons", "method": {"name": "r²SCAN linear response, with a classical Monte Carlo", "program": "The DFT code and UppASD 6.0.2"}, "notes": ["The spins are turned slightly, with all the electrons free to relax, and the energy is mapped on E = −Σ J e·e over pairs of unit vectors, so a positive J favours parallel spins.", "In a ferrimagnet the Curie–Weiss temperature describes only the susceptibility far above the transition, and says little about the transition itself.", "The response leaves out the U with which the crystal was relaxed.", "The Curie–Weiss temperature is much rougher than an ordering temperature, and can have the wrong sign where couplings compete.", "A coupling's neighbours are the number of such pairs that an atom of its first site has, on average.", "An element's sites are numbered as they come in the structure.", "The remaining notes are on the crystal's structure and ground state.", "In our tests on oxides, the gap in r²SCAN with a U missed measured ones by 0.5 eV on average, and was about as often too wide as too narrow.", "r²SCAN+U can choose the wrong magnetic order, or give one to a crystal that really has none."], "structure": {"cell": {"a": 9.403, "b": 5.69, "c": 4.875, "beta": 96.67}, "sites": [["Ni", "4i", 0.29, 0, 0.9431], ["Mn", "2a", 0, 0, 0], ["Mn", "4h", 0, 0.2563, 0.5], ["O", "4i", 0.1034, 0, 0.3501], ["O", "4i", 0.3916, 0, 0.617], ["O", "8j", 0.117, 0.2289, 0.8498]], "relaxed_in": "r²SCAN+U (U = 2.4 eV on Ni and 1.7 eV on Mn)", "starting_structure": "a calculated one, made by putting other elements into a structure from the Materials Project or the Crystallography Open Database and relaxing it with the learned potential PET-OMat"}, "values": {"curie_temperature_K": 258, "mean_field_temperature_K": 341, "curie_weiss_temperature_K": -241, "model_keeps_the_order": true, "magnon_bandwidth_meV": 115, "spin_wave_stiffness_meV_Å2": 298, "exchange_stiffness_pJ_per_m": 4.6, "mean_spins_with_what_they_induce_μB": {"Ni": 1.89, "Mn1": 2.94, "Mn2": 2.92}, "chief_couplings": [{"pair": "Ni–Mn1", "distance_Å": 2.77, "neighbours": 1, "spins": "opposed", "J_meV": -14.5}, {"pair": "Ni–Mn1", "distance_Å": 3.46, "neighbours": 2, "spins": "opposed", "J_meV": -10.0}, {"pair": "Mn2–Mn2", "distance_Å": 2.77, "neighbours": 1, "spins": "parallel", "J_meV": -3.0}, {"pair": "Mn2–Mn2", "distance_Å": 2.92, "neighbours": 1, "spins": "parallel", "J_meV": 5.3}, {"pair": "Mn2–Mn2", "distance_Å": 5.69, "neighbours": 2, "spins": "parallel", "J_meV": -1.4}, {"pair": "Mn2–Mn2", "distance_Å": 5.69, "neighbours": 2, "spins": "parallel", "J_meV": -0.4}, {"pair": "Mn1–Mn2", "distance_Å": 2.84, "neighbours": 4, "spins": "parallel", "J_meV": 2.7}, {"pair": "Ni–Ni", "distance_Å": 3.01, "neighbours": 2, "spins": "parallel", "J_meV": 1.0}, {"pair": "Ni–Mn2", "distance_Å": 3.39, "neighbours": 2, "spins": "opposed", "J_meV": -14.2}, {"pair": "Ni–Mn2", "distance_Å": 3.46, "neighbours": 2, "spins": "opposed", "J_meV": -11.0}, {"pair": "Ni–Mn2", "distance_Å": 3.59, "neighbours": 2, "spins": "opposed", "J_meV": -7.4}]}, "ground_state": {"method": "r²SCAN+U", "program": "dft", "energy_above_hull_meV_per_atom": 29, "magnetic_order": "ferrimagnetic"}, "notes_on_the_results": {"notes": ["In this calculation it is an insulator.", "All of one atom's couplings add up to: Ni +104, Mn1 +86.0, Mn2 +69.0 meV. In such a sum each counts as positive where it favours this order. The model fades them out between 7 and 14 Å, and each sum is of the faded ones, though the chief couplings are given whole. In the model, parallel spins lie 81 meV per spin above this order, with the structure held.", "In the model this order is stable against every small turn, so no spiral, canting or other order lies lower.", "The magnons are from linear spin-wave theory without anisotropy. Their stiffness is the geometric mean of three principal values that run from 210 to 370 meV Å².", "The response is on a k-mesh of 162 points, with a smearing of 0.05 eV.", "With the same couplings, quantum spins that all had one S would have mean-field and Curie–Weiss temperatures (S + 1)/S times as large as these classical ones. But the model's moments differ in size, and if the real spins do too, no such factor holds.", "For Cr, Mn, Fe and Ni, r²SCAN's couplings are usually too strong (judging by Alaei et al., arXiv:2504.15764). Classical spins order too low, which partly hides that in the temperature."]}, "run_times": {"this_property": ["r²SCAN single point (13 atoms, 135 k-points, spin-polarised, light settings): 13 s on 4 vCPUs (AMD EPYC).", "r²SCAN single point with exchange couplings (13 atoms, 162 k-points, spin-polarised): 8.0 min on 16 vCPUs (Intel Xeon).", "UppASD, classical Heisenberg Monte Carlo temperature scan with the model's ground state and spin waves (5 spins and 1,102 couplings per cell, supercells of some thousands of spins): 2.7 min on 2 vCPUs (AMD EPYC).", "Together these used 2.2 vCPU-hours."]}}